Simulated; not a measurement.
{"material": "Au(111) on TaSi₂(10−11) (C40 structure)", "family": "metal films on silicides and a germanide", "design": {"metal": "Au(111)", "substrate": "TaSi2(10-11)"}, "interface": "Au(111) on TaSi₂(10−11) (C40 structure)", "metal_structure": "fcc", "model": "A clean film on a clean face, at 0 K. It is strained to a common cell with at least six of its atoms to a layer, and never to a smaller one or a multiple of that, even where the two lattices match, so it usually meets the face at many different sites. The work of adhesion is the work to part them, or twice the metal's surface energy if that is less. The contact angle follows from it by the Young–Dupré equation.", "method": "r²SCAN+rVV10 with PAW at 450 eV, in the DFT code. The learned potential PET-MAD searched for the face's reconstruction and the film's placing, and DFT relaxed the lowest that it found, with the ceramic's lower half held and the film's outer layers rigid. There is no dipole correction. Each material's crystal and surface energy, and an insulator's band edges, were calculated once beforehand, and aren't among this design's timed runs.", "check_against_measurements": {"summary": "No measurement of wetting was found for these crystals, so the values are unchecked. On insulating oxides and halides, the same method's changes were 0.73 J/m² off, against 0.84 for predicting none.", "properties": {}}, "work_of_adhesion_J_per_m2": 2.45, "work_to_part_J_per_m2": 2.81, "work_to_part_before_sides_relax_J_per_m2": 3.02, "work_to_part_by_PET_MAD_J_per_m2": 2.25, "given_back_as_sides_relax_J_per_m2": {"film": 0.16, "ceramic": 0.05}, "contact_angle_degrees": 0, "metal_surface_energy_J_per_m2": 1.22, "ceramic_surface_energy_mean_of_both_faces_J_per_m2": 2.44, "first_layer_above_highest_ceramic_atom_angstrom": 1.65, "first_layer_to_nearest_ceramic_atom": {"Au–Si": {"least_angstrom": 2.41, "mean_angstrom": 2.62, "film_atoms": 15, "film_atoms_near_the_least": 12, "near_means_within_angstrom": 0.35}, "Au–Ta": {"least_angstrom": 2.75, "mean_angstrom": 2.97, "film_atoms": 15, "film_atoms_near_the_least": 13, "near_means_within_angstrom": 0.35}}, "in_the_top_angstrom_of_a_cell_of_the_bare_face": "2 Si and 1 Ta", "area_angstrom2": 110.8, "film_principal_strains": [0.0285, -0.0136], "angle_as_laid_between_film_shortest_in_plane_bond_and_face_shortest_repeat_degrees": 0.0, "k_mesh": [3, 3, 1], "crystals": ["TaSi₂ is indexed in P6422, with a = 4.767 Å, c = 6.556 Å, as DFT relaxed it. It started from the Crystallography Open Database's entry 1532207, which PET-MAD relaxed first."], "structure_relaxed_by_PET_MAD": {"cell_angstrom": [[-5.302, -9.112, 0.0], [9.507, -4.556, 0.0], [0.0, 0.0, 29.828]], "elements": ["Si", "Si", "Si", "Si", "Si", "Si", "Si", "Si", "Si", "Si", "Si", "Si", "Ta", "Ta", "Ta", "Ta", "Ta", "Ta", "Ta", "Ta", "Ta", "Si", "Si", "Si", "Si", "Si", "Si", "Si", "Si", "Si", "Si", "Si", "Si", "Si", "Si", "Si", "Si", "Si", "Si", "Ta", "Ta", "Ta", "Ta", "Ta", "Ta", "Ta", "Ta", "Ta", "Si", "Si", "Si", "Si", "Si", "Si", "Si", "Si", "Si", "Si", "Si", "Si", "Si", "Si", "Si", "Si", "Si", "Si", "Ta", "Ta", "Ta", "Ta", "Ta", "Ta", "Ta", "Ta", "Ta", "Si", "Si", "Si", "Si", "Si", "Si", "Au", "Au", "Au", "Au", "Au", "Au", "Au", "Au", "Au", "Au", "Au", "Au", "Au", "Au", "Au", "Au", "Au", "Au", "Au", "Au", "Au", "Au", "Au", "Au", "Au", "Au", "Au", "Au", "Au", "Au", "Au", "Au", "Au", "Au", "Au", "Au", "Au", "Au", "Au", "Au", "Au", "Au", "Au", "Au", "Au", "Au", "Au", "Au", "Au", "Au", "Au", "Au", "Au", "Au", "Au", "Au", "Au", "Au", "Au", "Au"], "positions_angstrom": [[1.643, -8.178, 5.619], [0.242, -3.622, 5.619], [3.045, -12.734, 5.619], [-0.292, -9.521, 5.5], [-1.694, -4.965, 5.5], [6.411, -4.965, 5.5], [-3.627, -8.515, 6.242], [4.478, -8.515, 6.242], [3.077, -3.959, 6.242], [-1.061, -6.675, 6.922], [7.044, -6.675, 6.922], [0.34, -11.23, 6.922], [1.32, -5.803, 6.799], [-0.082, -1.247, 6.799], [2.721, -10.358, 6.799], [5.961, -10.603, 7.307], [4.559, -6.047, 7.307], [-2.145, -10.603, 7.307], [0.306, -8.611, 8.021], [-1.096, -4.055, 8.021], [7.01, -4.055, 8.021], [4.19, -12.428, 7.916], [2.788, -7.872, 7.916], [1.387, -3.316, 7.916], [-2.238, -8.169, 8.404], [5.867, -8.169, 8.404], [4.466, -3.614, 8.404], [4.122, -9.892, 9.058], [2.72, -5.336, 9.058], [1.318, -0.78, 9.058], [0.293, -6.053, 9.158], [8.398, -6.053, 9.158], [1.695, -10.609, 9.158], [-2.153, -5.642, 9.733], [5.953, -5.642, 9.733], [-0.751, -10.197, 9.733], [1.706, -8.262, 10.234], [0.304, -3.706, 10.234], [3.107, -12.818, 10.234], [-3.931, -7.443, 10.262], [4.174, -7.443, 10.262], [2.772, -2.887, 10.262], [-0.775, -7.714, 10.853], [7.334, -7.715, 10.862], [5.937, -3.16, 10.869], [1.69, -5.708, 11.442], [0.281, -1.155, 11.451], [3.084, -10.276, 11.453], [5.579, -9.556, 11.454], [4.189, -4.988, 11.467], [-2.529, -9.555, 11.456], [-0.81, -5.22, 11.974], [7.294, -5.214, 11.998], [0.583, -9.778, 11.97], [-2.592, -6.946, 12.548], [5.53, -6.955, 12.529], [4.124, -2.399, 12.55], [4.488, -12.266, 12.623], [3.088, -7.701, 12.577], [1.696, -3.136, 12.587], [0.626, -7.282, 13.265], [-0.753, -2.73, 13.277], [2.048, -11.839, 13.294], [4.51, -9.91, 13.791], [3.138, -5.34, 13.79], [-3.614, -9.906, 13.813], [-1.204, -9.048, 13.695], [-2.596, -4.492, 13.709], [5.528, -4.517, 13.778], [0.685, -4.78, 14.286], [8.755, -4.774, 14.398], [2.046, -9.325, 14.288], [-3.574, -7.402, 14.874], [4.53, -7.398, 14.784], [3.101, -2.848, 14.833], [-1.176, -6.485, 14.884], [6.943, -6.555, 14.92], [0.183, -11.011, 14.91], [1.991, -6.91, 15.278], [0.585, -2.383, 15.367], [3.35, -11.425, 15.38], [2.34, -12.889, 17.124], [3.095, -15.536, 17.086], [6.193, -16.088, 17.396], [-0.469, -12.296, 17.034], [1.159, -17.728, 16.554], [4.015, -18.253, 17.04], [6.838, -18.784, 16.879], [0.139, -15.033, 17.059], [-0.676, -19.766, 17.311], [2.072, -20.417, 17.222], [4.8, -21.12, 17.231], [-1.85, -17.184, 17.21], [5.164, -13.45, 17.133], [2.618, -23.126, 16.476], [-3.785, -19.278, 17.02], [1.085, -11.762, 19.491], [1.862, -14.492, 19.511], [4.763, -15.072, 19.583], [7.77, -15.675, 19.594], [-0.128, -16.617, 19.505], [2.742, -17.195, 19.448], [5.644, -17.825, 19.568], [-0.997, -13.873, 19.471], [-2.195, -18.741, 19.572], [0.782, -19.298, 19.606], [3.617, -19.928, 19.576], [-3.01, -15.98, 19.568], [-1.33, -21.463, 19.604], [1.572, -22.103, 19.514], [4.429, -22.715, 19.511], [-0.174, -10.635, 21.961], [0.667, -13.368, 21.961], [3.556, -13.976, 21.961], [6.444, -14.583, 21.961], [-1.381, -15.495, 21.961], [1.508, -16.102, 21.961], [4.397, -16.71, 21.961], [7.285, -17.317, 21.961], [-3.428, -17.621, 21.961], [-0.54, -18.228, 21.961], [2.349, -18.836, 21.961], [5.238, -19.443, 21.961], [-2.587, -20.354, 21.961], [0.301, -20.962, 21.961], [3.19, -21.569, 21.961], [2.312, -12.862, 24.328], [3.153, -15.596, 24.328], [6.042, -16.203, 24.328], [-0.576, -12.255, 24.328], [1.106, -17.722, 24.328], [3.994, -18.329, 24.328], [6.883, -18.937, 24.328], [0.265, -14.988, 24.328], [-0.942, -19.848, 24.328], [1.947, -20.455, 24.328], [4.835, -21.063, 24.328], [-1.783, -17.114, 24.328], [5.201, -13.47, 24.328], [2.788, -23.189, 24.328], [-3.831, -19.24, 24.328]]}, "structure_relaxed_by_DFT": {"cell_angstrom": [[-5.302, -9.112, 0.0], [9.507, -4.556, 0.0], [0.0, 0.0, 29.828]], "elements": ["Si", "Si", "Si", "Si", "Si", "Si", "Si", "Si", "Si", "Si", "Si", "Si", "Ta", "Ta", "Ta", "Ta", "Ta", "Ta", "Ta", "Ta", "Ta", "Si", "Si", "Si", "Si", "Si", "Si", "Si", "Si", "Si", "Si", "Si", "Si", "Si", "Si", "Si", "Si", "Si", "Si", "Ta", "Ta", "Ta", "Ta", "Ta", "Ta", "Ta", "Ta", "Ta", "Si", "Si", "Si", "Si", "Si", "Si", "Si", "Si", "Si", "Si", "Si", "Si", "Si", "Si", "Si", "Si", "Si", "Si", "Ta", "Ta", "Ta", "Ta", "Ta", "Ta", "Ta", "Ta", "Ta", "Si", "Si", "Si", "Si", "Si", "Si", "Au", "Au", "Au", "Au", "Au", "Au", "Au", "Au", "Au", "Au", "Au", "Au", "Au", "Au", "Au", "Au", "Au", "Au", "Au", "Au", "Au", "Au", "Au", "Au", "Au", "Au", "Au", "Au", "Au", "Au", "Au", "Au", "Au", "Au", "Au", "Au", "Au", "Au", "Au", "Au", "Au", "Au", "Au", "Au", "Au", "Au", "Au", "Au", "Au", "Au", "Au", "Au", "Au", "Au", "Au", "Au", "Au", "Au", "Au", "Au"], "positions_angstrom": [[1.643, -8.178, 5.619], [0.242, -3.622, 5.619], [3.045, -12.734, 5.619], [-0.292, -9.521, 5.5], [-1.694, -4.965, 5.5], [6.411, -4.965, 5.5], [-3.627, -8.515, 6.242], [4.478, -8.515, 6.242], [3.077, -3.959, 6.242], [-1.061, -6.675, 6.922], [7.044, -6.675, 6.922], [0.34, -11.23, 6.922], [1.32, -5.803, 6.799], [-0.082, -1.247, 6.799], [2.721, -10.358, 6.799], [5.961, -10.603, 7.307], [4.559, -6.047, 7.307], [-2.145, -10.603, 7.307], [0.306, -8.611, 8.021], [-1.096, -4.055, 8.021], [7.01, -4.055, 8.021], [4.19, -12.428, 7.916], [2.788, -7.872, 7.916], [1.387, -3.316, 7.916], [-2.238, -8.169, 8.404], [5.867, -8.169, 8.404], [4.466, -3.614, 8.404], [4.122, -9.892, 9.058], [2.72, -5.336, 9.058], [1.318, -0.78, 9.058], [0.293, -6.053, 9.158], [8.398, -6.053, 9.158], [1.695, -10.609, 9.158], [-2.153, -5.642, 9.733], [5.953, -5.642, 9.733], [-0.751, -10.197, 9.733], [1.706, -8.262, 10.234], [0.304, -3.706, 10.234], [3.107, -12.818, 10.234], [-3.931, -7.443, 10.262], [4.174, -7.443, 10.262], [2.772, -2.887, 10.262], [-0.771, -7.715, 10.853], [7.344, -7.712, 10.867], [5.939, -3.154, 10.869], [1.696, -5.705, 11.485], [0.291, -1.155, 11.483], [3.089, -10.275, 11.493], [5.594, -9.551, 11.472], [4.208, -4.987, 11.486], [-2.514, -9.549, 11.478], [-0.817, -5.226, 11.965], [7.292, -5.212, 11.992], [0.58, -9.774, 11.961], [-2.575, -6.949, 12.543], [5.545, -6.946, 12.53], [4.137, -2.388, 12.557], [4.505, -12.283, 12.634], [3.116, -7.715, 12.592], [1.718, -3.151, 12.606], [0.659, -7.297, 13.305], [-0.744, -2.739, 13.298], [2.045, -11.855, 13.329], [4.546, -9.929, 13.816], [3.174, -5.352, 13.812], [-3.574, -9.913, 13.84], [-1.164, -9.037, 13.734], [-2.565, -4.49, 13.74], [5.56, -4.52, 13.81], [0.703, -4.782, 14.277], [8.775, -4.775, 14.387], [2.073, -9.328, 14.284], [-3.54, -7.416, 14.867], [4.573, -7.438, 14.8], [3.137, -2.861, 14.854], [-1.141, -6.483, 14.905], [6.97, -6.54, 14.95], [0.212, -10.994, 14.958], [2.076, -6.904, 15.331], [0.617, -2.397, 15.369], [3.376, -11.433, 15.398], [2.291, -12.917, 17.046], [3.13, -15.556, 17.071], [6.195, -16.049, 17.4], [-0.472, -12.22, 17.076], [1.203, -17.691, 16.622], [4.053, -18.287, 17.012], [6.893, -18.745, 16.926], [0.133, -14.966, 17.008], [-0.659, -19.696, 17.27], [2.051, -20.391, 17.218], [4.738, -21.139, 17.123], [-1.857, -17.138, 17.237], [5.148, -13.42, 17.142], [2.614, -23.086, 16.535], [-3.745, -19.242, 17.026], [1.128, -11.756, 19.448], [1.856, -14.485, 19.446], [4.737, -15.062, 19.538], [7.815, -15.675, 19.541], [-0.104, -16.612, 19.433], [2.748, -17.208, 19.39], [5.643, -17.812, 19.514], [-1.001, -13.879, 19.448], [-2.188, -18.732, 19.523], [0.792, -19.296, 19.565], [3.636, -19.924, 19.51], [-3.038, -15.972, 19.512], [-1.331, -21.448, 19.523], [1.575, -22.118, 19.45], [4.433, -22.696, 19.446], [-0.185, -10.635, 21.838], [0.656, -13.368, 21.838], [3.545, -13.976, 21.838], [6.433, -14.583, 21.838], [-1.392, -15.494, 21.838], [1.497, -16.102, 21.838], [4.386, -16.709, 21.838], [7.274, -17.317, 21.838], [-3.439, -17.62, 21.838], [-0.551, -18.228, 21.838], [2.338, -18.835, 21.838], [5.227, -19.443, 21.838], [-2.598, -20.354, 21.838], [0.29, -20.961, 21.838], [3.179, -21.569, 21.838], [2.302, -12.862, 24.206], [3.142, -15.596, 24.206], [6.031, -16.203, 24.206], [-0.587, -12.254, 24.206], [1.095, -17.722, 24.206], [3.983, -18.329, 24.206], [6.872, -18.936, 24.206], [0.254, -14.988, 24.206], [-0.953, -19.848, 24.206], [1.936, -20.455, 24.206], [4.824, -21.063, 24.206], [-1.794, -17.114, 24.206], [5.19, -13.469, 24.206], [2.777, -23.189, 24.206], [-3.842, -19.24, 24.206]]}, "work_of_adhesion_is_capped": "The calculated work to part is larger than the metal's own work of cohesion, so the work of adhesion is the latter. The work to part is the interface's, and a margin of under about 0.1 J/m² doesn't settle which would break first.", "run_times": ["search of a film's placings with PET-MAD (141 atoms): 121 s on 16 vCPUs (Intel Xeon).", "r²SCAN+rVV10 relaxation of a slab, 5 runs (60 to 141 atoms): 38 to 608 s each on 16 vCPUs (AMD EPYC)."]}